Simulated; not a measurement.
{"material": "amorphous Si₆₇H₃₃ at 1.901 g/cm³", "family": "covalent amorphous films", "design": {"base": "Si", "second": "H", "second_percent": 33, "third": null, "third_percent": 0, "fourth": null, "fourth_percent": 0, "packing": 88}, "nominal_atomic_percent": {"H": 33.0, "Si": 67.0}, "method": "Learned potentials (NEPs) cooled 6 melts of about 129 atoms (starting temperature 2100 to 2500 K) at 19 to 300 K/ps, at the design's density. Of several coolings of each, the amorphous one of lowest energy was annealed by the learned potential PET-MAD. The amorphous ones were 6 from NEP89. r²SCAN+rVV10 then relaxed each glass's atoms at 0 K. Springs hindered gas molecules from forming while it was hot, and where there is Si they also hinder any O from bonding to C or H. The density is an input. So fast a quench leaves far more dangling bonds than a real film has, and the composition may really crystallise or unmix. VASP then calculated the cells in r²SCAN+rVV10 at one k-point, without spin. A cell counts as relaxed if no force is over 0.15 eV/Å. A learned potential proposes how the ions follow a strain or a field, and directions in which it slides are pinned. That can leave one cell's modulus a fifth too high. The moduli are Voigt's averages, an upper bound. Neighbours are counted within 0.4 Å of the sum of their covalent radii but not across four-membered rings, and their means are over the atoms other than hydrogen. The mean bond length averages each kind of bond's median, and leaves out bonds to hydrogen. The formation energy is from the elements' crystals and molecules, whose runs had their own cutoff and k-meshes, with no correction. The electrons' responses are plain r²SCAN's. The spectrum is of independent electrons on a finer mesh, with the empty bands raised by HSE06's shift. The index is at 633 nm, from ε∞ in a finite field, with that spectrum's dispersion. A defect's absorption can pull a cell's index below √ε∞.", "check_against_measurements": {"summary": "Against measurements on deposited films, at their measured densities, this method's mean error, and its root-mean-square error in a change, were: Young's modulus 15% high and 31% (9 cases, and 4 with no value); index 31% high and 76% (10 cases, and 7 with no value); dielectric constant κ 4% low and 23% (13 cases, and 1 with no value). Over amorphous materials of all sorts, they were 1% high and 2% for 50 bond lengths, and 1% high and 13% for 53 coordination numbers. The index did no better than predicting no change. No formation energy or thermal conductivity was compared.", "properties": {"Young's modulus": {"bar": "missed, with an error in a change of 31%, against a bar of 22% and 143% for predicting no change", "least_change_taken_as_resolved": "37%"}, "dielectric constant κ": {"bar": "missed, with an error in a change of 23%, against a bar of 15% and 40% for predicting no change", "least_change_taken_as_resolved": "27%"}, "mean bond length": {"bar": "missed, with an error in a change of 2.7% among films, against a bar of 2% and 22% for predicting no change", "least_change_taken_as_resolved": "4%"}, "mean coordination number": {"bar": "missed, with an error in a change of 13% (15% among films), against a bar of 10% and 69% for predicting no change", "least_change_taken_as_resolved": "17%"}}, "failed": {"refractive index": "an error in a change of 76%, against a bar of 3.5% and 18% for predicting no change"}}, "density_g_per_cm3": {"mean": 1.901, "standard_error": 0.0, "cells": 6}, "youngs_modulus_gpa": {"mean": 62.724, "standard_error": 0.865, "cells": 6}, "refractive_index": {"mean": 3.353, "standard_error": 0.029, "cells": 2}, "static_dielectric_constant": {"mean": 10.603, "standard_error": 0.938, "cells": 2}, "mean_coordination": {"mean": 3.988, "standard_error": 0.007, "cells": 6}, "mean_bond_length_angstrom": {"mean": 2.351, "standard_error": 0.002, "cells": 6}, "formation_energy_ev_per_atom": {"mean": 0.196, "standard_error": 0.006, "cells": 6}, "pressure_gpa": {"mean": 0.526, "standard_error": 0.107, "cells": 6}, "reuss_lower_bound_on_youngs_modulus_gpa": 59.892, "neighbours": {"H": {"Si": {"number": 1.016, "median_distance_angstrom": 1.493}}, "Si": {"H": {"number": 0.5, "median_distance_angstrom": 1.493}, "Si": {"number": 3.488, "median_distance_angstrom": 2.351}}}, "notes_on_the_results": {"remarks": ["Cell 3 gave no response to a field. Its gap in r²SCAN is under 0.25 eV, which is too narrow for a finite field.", "Cell 4 gave no response to a field. Its ε∞ was very uneven or far too large, as a level in the gap can make it, and is left out.", "HSE06's highest filled and lowest empty levels at Γ, which may be a defect's, lie 1.12, 0.65, 0.32, 0.56 eV apart in the cells. It puts the six levels on each side of the gap 0.39 eV further apart, on average, than r²SCAN does.", "The cells' own indices are 3.326, 3.384.", "These cells' mean spectrum absorbs at the index's wavelength (α is about 60,000 cm⁻¹), so that figure is the real part."]}, "run_times": ["melt and quenches on learned NEPs in LAMMPS, and an anneal on PET-MAD-S 1.6, 6 runs (128 to 132 atoms): 7,434 to 8,488 s each on 4 vCPUs (AMD EPYC).", "r²SCAN+rVV10 relaxation in VASP, 6 runs (128 to 132 atoms): 387 to 1,343 s each on 16 vCPUs (AMD EPYC, Intel Xeon).", "r²SCAN response to a field in VASP, 3 runs (128 to 132 atoms): 554 to 1,686 s each on 16 vCPUs (AMD EPYC, Intel Xeon).", "r²SCAN+rVV10 force constants in VASP, 3 runs (128 to 132 atoms): 278 to 1,296 s each on 16 vCPUs (AMD EPYC, Intel Xeon).", "r²SCAN+rVV10 elastic constants in VASP, 6 runs (128 to 132 atoms): 697 to 3,019 s each on 16 vCPUs (AMD EPYC).", "HSE06 levels in VASP, 4 runs (128 to 132 atoms): 87 to 153 s each on 16 vCPUs (AMD EPYC).", "r²SCAN optical spectrum in VASP, 4 runs (128 to 132 atoms): 312 to 379 s each on 16 vCPUs (AMD EPYC).", "r²SCAN response to a field in VASP (again, by damped steps, as the Born charges had missed their sum rule) (132 atoms): 3,587 s on 16 vCPUs (AMD EPYC).", "r²SCAN response to a field in VASP, with no result: 95 s on 16 vCPUs (AMD EPYC)."]}